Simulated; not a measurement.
{"step": "CH3* → CH2* + H*", "face": "NiSi₂(111)", "about": "Part of a network of reactions for the thermal atomic layer deposition of NiSi2 on itself. The slab was cut from the crystal at rev-vdW-DF2's lattice (a = 5.437 Å), and is 10.9 Å thick, with its lowest 50% of atoms held and Si outermost. In rev-vdW-DF2 it had the lowest surface energy of 18 endings of 9 low-index faces that aren't polar, each in its smallest cell, at chemical potentials midway between those of the film's equilibria with its two neighbouring solids. In rev-vdW-DF2's tests of this slab with Cl, CO and an adatom, a finer k-mesh than the energies' moved an energy of adsorption by up to 0.02 eV (2.5%), a wider cell (where the site was the same) by 0.009 eV (1.1%), and more held layers by 0.01 eV (1.2%), where the percentages are of those energies' mean size.", "method": "Plane-wave PAW DFT in our DFT code. rev-vdW-DF2 made the structures and vibrations, from starts that learned potentials proposed, and r²SCAN+rVV10, optB88-vdW and RPBE are single points on those structures. optB88-vdW is close kin to rev-vdW-DF2, so their agreement shows little, and RPBE has no dispersion, so it binds large fragments too weakly. A star marks what is adsorbed. Each fragment is alone in its cell on a clean face, where a film that grows is crowded and rough. Energies are electronic, with no zero-point energy unless they say so. The slab is Ni36Si72, with its lowest 54 atoms held, in a cell of 1.15 nm² by 27.5 Å, with a dipole correction. Its k-mesh is 2×2 shifted for structures and 3×3 shifted for energies, which are extrapolated from a Gaussian smearing of 0.2 eV. Each energy had a search for lower electronic states. rev-vdW-DF2's also tested for a magnet, and the other methods have spin only where it found one. Wavenumbers are with the slab held still, so by the reduced mass the stretch of a bond to one of its atoms is too low, by up to about half where that atom is much the lighter. Reactants and products are each at their lowest found, and apart, from runs that aren't among those timed here. Atoms count as bonded within 1.22 times the sum of their covalent radii plus 0.1 Å, and hollows of different stacking aren't told apart.", "search": "The learned potential PET-MAD began 18 scans and 40 guesses with the bonds half made, and refined the lowest, which it also tried at 24 other places. Another learned potential climbed from 32 copies of the lowest tops. DFT tried 1 of the lowest paths, and a lower one may exist. Moves between sites and conformers are taken to be faster than the step. One calculator jumped between all these structures, which is the likely cause of any warning on its trajectory's energy.", "known_errors": ["Against 15 barriers of small molecules on Ru, Rh, Ir and NiAl, derived from measurements (three are those of functionals that match molecular beams, one of them RPBE), the mean absolute error was 0.41 eV (46% of the mean size) in rev-vdW-DF2, 0.50 (55%) in r²SCAN+rVV10, 0.35 (39%) in optB88-vdW and 0.16 (18%) in RPBE. On average rev-vdW-DF2 put the 7 from the gas 0.56 eV (77%) too low, the 5 splittings on the surface 0.29 eV (31%) too low and the 3 recombinations 0.28 eV (22%) too high. In rev-vdW-DF2, 29 differences between them of over 0.2 eV (0.87 on average) were 58% off, and 86% had the right sign. So rev-vdW-DF2 missed our pass mark (0.2 eV and 25%, with differences under 50% off and 85% right in sign). RPBE met it. Trends between faces are barely tested. No measured case had a halogen, a precursor or a large ligand, or was on Mo or a silicide.", "A random 162 steps were searched again on PET-MAD alone, about three times as hard and from another seed. In rev-vdW-DF2 its top was over 0.1 eV lower (about 14% of a typical barrier) in 24, and that much higher in 11. Only 10 of the lower ones were converged saddles that lead to the products, and those were at most 0.5 eV lower.", "As a test of the program alone, VASP made r²SCAN+rVV10 single points on the same structures for 1099 steps of smaller fragments without spin. Its barriers differed from our DFT code's by a mean 0.004 eV (0.6% of their mean size), and by at most 0.03."], "outcome": "The top is a saddle that was converged on DFT's forces, with a negative curvature along its mode. DFT relaxations from its two sides gave the structures before and after it. Those could stop at 0.05 eV/Å, so either may be a shelf and no true minimum.", "top_above_the_reactants_eV": {"rev-vdW-DF2": 1.88, "r²SCAN+rVV10": 2.01, "optB88-vdW": 1.93, "RPBE": 2.03, "range": "0.15 eV, 8% of their mean size (0.13 eV without RPBE)"}, "reaction_energy_eV": {"rev-vdW-DF2": 1.03, "r²SCAN+rVV10": 1.08, "optB88-vdW": 1.02, "RPBE": 1.15, "range": "0.13 eV, 12% of their mean size (0.06 eV without RPBE)", "signs": "agree"}, "rates": {"about": "By transition-state theory, at kT/h over the highest in free energy of the top and the two sides, with no tunnelling, diffusion or count of equivalent paths. Where two fragments meet, a constant is per site, and is to be multiplied by both coverages. The adsorbate's atoms vibrate harmonically on a rigid slab, with imaginary modes and those under 50 cm⁻¹ raised to that, which understates the entropy of what is loosely bound.", "°C": [200, 300, 400], "forward": {"rev-vdW-DF2_zero_point_change_to_the_top_eV": -0.16, "rev-vdW-DF2_prefactor_over_the_top_at_300_°C_per_s": "1.9e+12", "log10_rate_constant_per_s": {"rev-vdW-DF2": [-6.0, -2.8, -0.5], "r²SCAN+rVV10": [-7.5, -4.0, -1.6], "optB88-vdW": [-6.6, -3.3, -1.0], "RPBE": [-7.7, -4.2, -1.7], "range": [1.7, 1.4, 1.2], "range_without_RPBE": [1.5, 1.2, 1.1]}}, "backward": {"rev-vdW-DF2_zero_point_change_to_the_top_eV": -0.06, "rev-vdW-DF2_prefactor_over_the_top_at_300_°C_per_s": "6.3e+12", "log10_rate_constant_per_s": {"rev-vdW-DF2": [4.4, 5.9, 6.9], "r²SCAN+rVV10": [3.4, 5.1, 6.2], "optB88-vdW": [3.7, 5.3, 6.5], "RPBE": [4.0, 5.6, 6.7], "range": [1.0, 0.8, 0.7], "range_without_RPBE": [1.0, 0.8, 0.7]}}}, "in_rev-vdW-DF2": {"apart": {"CH3*": "C to 1 Si", "CH2*": "C to 1 Ni and 1 Si", "H*": "H to 1 Si"}, "along_the_path": {"before": {"eV_against_the_top_on_the_structures_mesh": -1.86, "parting_C1–H4_Å": 1.1, "bonded": "C to 1 Si"}, "top": {"eV_against_the_top_on_the_structures_mesh": 0.0, "parting_C1–H4_Å": 1.75, "bonded": "C to 1 Ni and 1 Si; H to 1 Ni and 1 Si"}, "after": {"eV_against_the_top_on_the_structures_mesh": -0.92, "parting_C1–H4_Å": 3.02, "bonded": "C to 1 Ni and 1 Si; H to 1 Si"}}, "at_the_top": {"bonds_to_the_slab_Å": {"C1–Si(s)": [1.83], "C1–Ni(s)": [2.2], "H4–Ni(s)": [1.66], "H4–Si(s)": [1.73]}, "own_bonds_Å": {"C1–H2": 1.1, "C1–H3": 1.1}, "bader_charge_e": -1.05, "bader_charges_e": {"C1": -0.91, "H2": 0.05, "H3": 0.05, "H4": -0.25}, "work_function_eV": {"clean": 4.74, "with_it": 4.59}, "d_band_centre_of_the_bonded_atoms_when_clean_eV": -2.67, "largest_move_of_a_slab_atom_Å": 0.2, "wavenumbers_cm-1": "685i 189 295 611 630 678 806 906 1284 1335 2979 3067", "structure_Å": "C1 0.00 0.00 1.38; H2 -0.44 0.80 1.99; H3 0.64 -0.68 1.96; H4 0.98 1.37 0.90; Ni(s) 0.97 0.52 -0.52; Si(s) -1.06 -0.65 0.04; Si(s) 1.00 2.89 0.08"}}, "run_times": ["a search for a fragment's poses with the learned potential PET-MAD (112 atoms): 202 s on 16 vCPUs (AMD EPYC).", "a search for a step's saddles with the learned potential PET-MAD (112 atoms): 2,809 s on 16 vCPUs (AMD EPYC).", "rev-vdW-DF2 search for a saddle and its ends in our DFT code, with the learned potential PET-MAD choosing the steps (112 atoms): 830 s on 16 vCPUs (AMD EPYC).", "rev-vdW-DF2 relaxation of a slab in our DFT code (108 atoms): 33 s on 16 vCPUs (AMD EPYC).", "rev-vdW-DF2 single point on a slab in our DFT code, with a search for lower electronic states, 3 runs (108 to 112 atoms): 26 to 405 s each on 16 vCPUs (AMD EPYC, Intel Xeon).", "r²SCAN+rVV10 single point on a slab in our DFT code, with a search for lower electronic states, 2 runs (108 to 112 atoms): 128 to 261 s each on 16 vCPUs (AMD EPYC).", "optB88-vdW single point on a slab in our DFT code, with a search for lower electronic states, 2 runs (108 to 112 atoms): 47 to 108 s each on 16 vCPUs (AMD EPYC).", "RPBE single point on a slab in our DFT code, with a search for lower electronic states, 2 runs (108 to 112 atoms): 39 to 45 s each on 16 vCPUs (AMD EPYC).", "searches for saddles and their ends with a learned potential, and not DFT (112 atoms): 14 s on one shared H100.", "rev-vdW-DF2 force constants of an adsorbate by finite differences in our DFT code (112 atoms): 1,272 s on 16 vCPUs (Intel Xeon)."]}